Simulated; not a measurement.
{"formula": "Sr2RhSi", "space_group": "Amm2", "property": "orbital make-up of the electronic states", "method": {"name": "r²SCAN, with Löwdin's projections of the states", "program": "our DFT code", "known_error": "In our tests on 61 crystals, our DFT code and VASP agreed within 0.05 eV on a centre and 1 point on a share nine times in ten, but another choice of orbitals often changes a share by 10 to 60% of itself, and typically moves a centre by 0.1 eV, or by 0.3 for an early metal's d and 0.7 for a metal's p."}, "notes": ["Our DFT code projects the states on free atoms' orbitals, made orthogonal by Löwdin's method, and our own script averages over energy, so counts and shares are approximate.", "A shell's centre is the mean energy of the middle 80% of its filled states, over all its element's atoms, and its marks are the means around their 10% and 90% points. Its count includes its share of the bonds, so a formally empty shell has one too.", "Energies are from the Fermi level, and states are counted down to −12 eV, or −17 for Si 3p. A shell may have gaps between its marks, so its centre is a mean and needn't be a level. Weight in a distant band can pull a mark far out, and the centre too.", "Densities of states are of both spins, and are converged to about 5%, except beside narrow peaks and in dips. Those at the Fermi level are averaged over about 0.1 eV, so beside a steep edge they take in its tail.", "The rest of the states lies in shells that aren't named, such as most elements' outer s, or in no orbital, as between the atoms. Most metals' empty p shells aren't projected on, so their neighbours' counts and shares take in part of that weight.", "The empty d shell of Sr is projected on for the shares, and not for the counts.", "The d shell of Sr is wide enough to take in part of the neighbours' states, so its weight at the Fermi level can be too high."], "caution": "The crystal's structure or ground state is in some doubt; see the notes after the results.", "values": {"filled_shells": {"Rh 4d": {"electrons_per_atom": 8.8, "centre_eV": -2.26, "lower_mark_eV": -3.5, "upper_mark_eV": -1.1}, "Si 3p": {"electrons_per_atom": 3.5, "centre_eV": -2.4, "lower_mark_eV": -3.7, "upper_mark_eV": -0.5}}, "states_at_the_fermi_level_per_eV_per_atom": 0.46, "mean_states_per_eV_per_atom_in_ranges_from_the_fermi_level": {"−1.5 to 0 eV": 0.62, "−0.3 to 0 eV": 0.54, "0 to 0.3 eV": 0.52, "0 to 1.5 eV": 0.71}, "shares_at_the_fermi_level_percent": {"Sr 4d": 33, "Si 3p": 27, "Rh 4d": 25, "the rest": 15}, "states_at_the_fermi_level_per_eV_per_atom_of_its_element": {"Sr 4d": 0.31, "Rh 4d": 0.46, "Si 3p": 0.49}}, "structure": {"cell": {"a": 4.234, "b": 4.833, "c": 10.899}, "sites": [["Sr", "2a", 0, 0, 0], ["Sr", "2b", 0.5, 0, 0.2881], ["Rh", "2a", 0, 0, 0.6875], ["Si", "2b", 0.5, 0, 0.5976]], "relaxed_in": "r²SCAN", "starting_structure": "a calculated one from the Alexandria database"}, "ground_state": {"method": "r²SCAN", "program": "our DFT code", "energy_above_hull_meV_per_atom": 83, "magnetic_order": "none"}, "notes_on_the_results": {"notes": ["Within 1.5 eV of the Fermi level the density of states, per eV and atom and averaged over about 0.1 eV, is highest (1.11) at the upper end of that range. Within 1.5 eV of the Fermi level it is lowest (0.32) at −0.65 eV.", "The remaining notes are on the crystal's structure and ground state.", "Another structure of this formula, one from Alexandria in space group R3m, lies 39 meV per atom below the crystal."]}, "run_times": {"this_property": ["Our DFT code, r²SCAN single point with density of states, 2 runs (4 atoms, 576 k-points, 3,600-point k-mesh for the density of states): 26 to 32 s each on 16 vCPUs (Intel Xeon).", "Of these, the runs added for the analysis of the shells (methods run: r²SCAN) used 8.5 vCPU-minutes.", "Of these, the runs added for the analysis of the Fermi level (methods run: r²SCAN) used 6.9 vCPU-minutes.", "A calculation may also rest on runs that weren't added for it."]}}